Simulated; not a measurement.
{"formula": "Ba3SrF8", "space_group": "I4/mmm", "property": "lattice thermal conductivity", "of": {"temperature_K": 300}, "method": {"name": "the phonons' Boltzmann equation with three-phonon, four-phonon and isotope scattering, and wave-like tunnelling between branches, on forces from r²SCAN", "program": "The DFT code, phono3py 4.13 and FourPhonon 1.3, with our own scripts for the force constants", "known_error": "In our test of r²SCAN near 300 K on 44 crystals that are bonded in three dimensions, it lay typically 13% above single crystals' measured values and 50% above polycrystals', and one in ten was off by a factor of 2."}, "notes": ["Ba and Sr are ordered here on sites with like surroundings, over which a real sample may mix them at random. The conductivity is the ordered model's. Scattering by disorder is left out, so the disordered alloy's may be several times lower, above all where it mixes unlike masses.", "The conductivity is a mean over directions, for the perfect lattice as it is at 0 K, whether or not that survives to this temperature.", "The force constants were fitted to the forces in 76 randomly displaced supercells, with Born charges found by perturbation theory with r²SCAN.", "The strongest bonds set the cubic forces' share, which says little of a loosely held atom.", "The carriers' medians are weighted by the heat that each mode carries, and that of the free path needn't be the product of the other two. These medians follow whichever modes still carry the heat, so more scattering can raise them.", "Branches are counted from the lowest at each wavevector.", "The phonons' mesh has 810 wavevectors, and a listed mode's share of the heat is that of all its equivalent wavevectors together. The modes nearest Γ also stand for the longer waves that the mesh misses, so their shares, and those of the lowest frequencies, depend on the mesh.", "Tunnelling between branches is in the conductivity, and is left out of the shares of the heat and of the medians.", "An element's sites are numbered in the order in which the structure lists them.", "Wavevectors q are in the reciprocal axes of the conventional cell.", "The remaining notes are on the crystal's structure and ground state.", "The gap of a halide in r²SCAN is typically 25 to 35% too narrow, by our tests."], "values": {"conductivity_W_per_m_K": 4.9, "conductivity_by_axis_W_per_m_K": {"a": 5.0, "b": 5.0, "c": 4.8}, "isotopically_pure_conductivity_W_per_m_K": 5.0, "conductivity_in_100_nm_grains_W_per_m_K": 3.1, "conductivity_by_axis_within_one_100_nm_grain_W_per_m_K": {"a": 3.1, "b": 3.1, "c": 3.0}, "frequency_below_which_heat_is_carried_in_100_nm_grains_cm-1": {"50%": 60, "90%": 181}, "percent_of_heat_by_the_lowest_three_branches_in_100_nm_grains": 68, "lattice_thermal_diffusivity_mm2_per_s": 2.4, "isochoric_heat_capacity_MJ_per_m3_K": 2.03, "heat_carriers": {"median_free_path_nm": 57, "median_speed_km_per_s": 2.3, "median_lifetime_ps": 16, "percent_of_heat_capacity_that_carries_half_the_heat": 0.78}, "frequency_below_which_heat_is_carried_cm-1": {"50%": 45, "90%": 120}, "percent_of_heat_by_frequency_cm-1": {"0 to 20": 11, "20 to 40": 35, "40 to 60": 19, "60 to 80": 14, "80 to 100": 7, "100 to 120": 3, "120 to 140": 2, "140 to 160": 1, "160 to 180": 1, "180 to 200": 3, "over 200": 4}, "percent_of_heat_by_branch": {"1": 29, "2": 21, "3": 30, "4": 2, "5": 2, "6": 2, "7 to 36": 14}, "modes_that_carry_the_most_heat": [{"branch": 3, "at": "q = (1/9, 0, 0)", "equivalent_wavevectors": 4, "frequency_cm-1": 27, "speed_km_per_s": 4.5, "lifetime_ps": 86, "percent_of_heat": 6.5}, {"branch": 1, "at": "q = (1/9, 0, 1/5)", "equivalent_wavevectors": 8, "frequency_cm-1": 19, "speed_km_per_s": 2.3, "lifetime_ps": 150, "percent_of_heat": 5.0}, {"branch": 3, "at": "q = (1/9, 0, 1/5)", "equivalent_wavevectors": 8, "frequency_cm-1": 37, "speed_km_per_s": 4.4, "lifetime_ps": 33, "percent_of_heat": 4.0}, {"branch": 3, "at": "q = (0, 0, 1/5)", "equivalent_wavevectors": 2, "frequency_cm-1": 25, "speed_km_per_s": 4.5, "lifetime_ps": 100, "percent_of_heat": 3.3}, {"branch": 1, "at": "q = (1/9, 1/9, 0)", "equivalent_wavevectors": 4, "frequency_cm-1": 20, "speed_km_per_s": 2.3, "lifetime_ps": 150, "percent_of_heat": 2.5}, {"branch": 2, "at": "q = (1/9, 1/9, 1/5)", "equivalent_wavevectors": 8, "frequency_cm-1": 24, "speed_km_per_s": 2.2, "lifetime_ps": 77, "percent_of_heat": 2.1}, {"branch": 1, "at": "q = (1/9, 1/9, 1/5)", "equivalent_wavevectors": 8, "frequency_cm-1": 24, "speed_km_per_s": 2.2, "lifetime_ps": 64, "percent_of_heat": 1.8}, {"branch": 3, "at": "q = (1/9, 1/9, 0)", "equivalent_wavevectors": 4, "frequency_cm-1": 39, "speed_km_per_s": 4.4, "lifetime_ps": 29, "percent_of_heat": 1.8}], "heat_capacity_weighted_anharmonic_linewidth_percent_of_frequency": 2.8, "cubic_forces_at_classical_thermal_displacements_percent_of_harmonic": 23, "four_phonon_percent_of_heat_carrying_phonons_scattering": 7, "tunnelling_percent_of_conductivity": 6}, "structure": {"cell": {"a": 6.097, "c": 12.177}, "sites": [["Ba", "2a", 0, 0, 0], ["Ba", "4d", 0, 0.5, 0.25], ["Sr", "2b", 0, 0, 0.5], ["F", "16m", 0.2416, 0.2416, 0.3788]], "relaxed_in": "r²SCAN", "starting_structure": "a calculated one, made by putting other elements into a structure from the Materials Project or the Crystallography Open Database and relaxing it with the learned potential PET-OMat"}, "ground_state": {"method": "r²SCAN", "program": "dft", "energy_above_hull_meV_per_atom": 10, "magnetic_order": "none"}, "notes_on_the_results": {"notes": ["The conductivity would be 8% higher without four-phonon scattering, and unchanged in the relaxation-time approximation.", "Our own correction for the longest sound waves, which phono3py's mesh samples poorly, gives 13% of the conductivity.", "The grains' walls are taken to scatter every phonon. The conductivity in grains includes 0.29 W/(m K) of tunnelling, which was calculated again with the walls' scattering added to the modes' widths. The values by axis within one grain include tunnelling.", "Tunnelling isn't calculated again for the mean values without four-phonon scattering and with one isotope of each element, but is held at 0.29 W/(m K).", "By the fitted force constants, the lowest optical mode at Γ is 99 cm⁻¹, moving the atoms mostly perpendicular to c, with 86% of its kinetic energy on Ba (45% on Ba2 and 41% on Ba1) and 11% on Sr; and the lowest mode of the waves that double the cell, at the zone-boundary point q = (0, 0, 1), is 60 cm⁻¹, moving the atoms mostly perpendicular to c, with 82% of its kinetic energy on Ba (82% on Ba2) and 18% on F. A mode can be low because its atoms are heavy, so these shares needn't show which atom is held most loosely.", "A separate calculation of its harmonic spectrum, by frozen waves, found no imaginary mode at its own wavevectors."]}, "run_times": {"this_property": ["Drawing of randomly displaced supercells: 2 s on 4 vCPUs (Intel Xeon).", "r²SCAN single point, 52 runs: from 6 s (60 atoms, 4 k-points) to 16 s (60 atoms, 9 k-points) on 16 vCPUs (AMD EPYC), summing to 7.9 min.", "r²SCAN single point, 28 runs: from 9 s (36 atoms, 4 k-points) to 19 s (48 atoms, 4 k-points) on 4 vCPUs (AMD EPYC), summing to 6.5 min.", "r²SCAN DFPT permittivity and Born charges with their ground state (12 atoms, 75 k-points, further k-points of its own for the field's response): 8 s on 16 vCPUs (AMD EPYC).", "phono3py and FourPhonon, phonon Boltzmann transport with three-phonon scattering and randomly sampled four-phonon processes, after a fit of force constants to given forces (12 atoms, 810 three-phonon q-points): 4.2 min on 16 vCPUs (AMD EPYC).", "Together these used 3.7 vCPU-hours."]}}